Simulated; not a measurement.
{"formula": "MgGaSn2", "space_group": "P4/mmm", "property": "plasma frequency and Fermi velocity", "method": {"name": "r²SCAN", "program": "The DFT code and BoltzTraP2 26.3.1", "known_error": "In our tests on 28 metals, its plasma frequencies missed the measured ones by 13% in the median and were mostly too high, most of all in the magnets Fe and FeSn, at 1.7 and 2.6 times the measured."}, "notes": ["BoltzTraP2 interpolated the bands from 1320 irreducible k-points. The sums over the Fermi surface are at 300 K, without spin–orbit coupling. The plasma frequency is Drude's, unscreened. All electrons are taken to have one mean free path λ, which isn't calculated. Correlations that make electrons heavier are left out.", "The remaining notes are on the crystal's structure and ground state.", "r²SCAN puts grey tin, the reference for Sn, about 0.1 eV per atom too far below white tin, the metal (against the real difference in Mehl et al., arXiv:2010.07168). So a metal's formation energy can be about 0.1 eV too high for each Sn atom, as our fit to measured intermetallics also finds, with a wide scatter. That changes its energy above the hull only where elemental Sn is a competing phase."], "caution": "The crystal's structure or ground state is in some doubt; see the notes after the results.", "values": {"plasma_frequency_eV": 8.99, "rms_fermi_velocity_1e5_m_per_s": 13.5, "resistivity_times_mean_free_path_1e-16_ohm_m2": 8.65, "lowest_plasma_frequency_eV": 7.62, "highest_plasma_frequency_eV": 9.59, "resistivity_times_mean_free_path_along_best_axis_1e-16_ohm_m2": 7.77, "resistivity_times_mean_free_path_along_worst_axis_1e-16_ohm_m2": 11.2}, "structure": {"cell": {"a": 3.332, "c": 8.41}, "sites": [["Mg", "1a", 0, 0, 0], ["Ga", "1b", 0, 0, 0.5], ["Sn", "2h", 0.5, 0.5, 0.2523]], "relaxed_in": "r²SCAN", "starting_structure": "a calculated one from the Alexandria database"}, "ground_state": {"method": "r²SCAN", "program": "dft", "energy_above_hull_meV_per_atom": 182, "magnetic_order": "none"}, "notes_on_the_results": {"notes": ["The plasma frequency is 9.59 eV in the ab plane and 7.62 along c, with a root mean square of 8.99. On their own k-mesh, these sums have 0.40 states per eV and atom at the Fermi level.", "The resistivity times λ is 7.77 × 10⁻¹⁶ Ω m² in the ab plane and 11.2 along c, with a harmonic mean of 8.65.", "The remaining notes are on the crystal's structure and ground state.", "The crystal's relaxation moved far from the starting structure."]}, "run_times": {"this_property": ["r²SCAN single point with band energies, 6 runs (4 atoms, 486 k-points): from 9 s (bands at 90 k-points) to 22 s (bands at 320 k-points) on 4 vCPUs (Intel Xeon), summing to 98 s.", "r²SCAN single point with band energies (4 atoms, 486 k-points, bands at 1,320 k-points): 31 s on 16 vCPUs (Intel Xeon).", "BoltzTraP2, band interpolation and Boltzmann transport, 4 runs (4 atoms, 6 bands): from 12 s (528 irreducible k-points) to 20 s (1,320 irreducible k-points) on 4 vCPUs (AMD EPYC), summing to 60 s.", "Together these used 19 vCPU-minutes."]}}